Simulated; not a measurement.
{"title": "A matched pair for the selective deposition of HfO₂: HfCl₄, with butanal as the inhibitor, on Pt(111) and on SiO₂", "precursor": "HfCl₄ [hafnium tetrachloride]", "inhibitor": "butanal", "co-reactant": "H₂O [water]", "series": ["Selective deposition: HfCl₄ [hafnium tetrachloride], after butanal, on two surfaces. The first is each member in turn, and the second is amorphous SiO₂ with 4.1 OH per nm²", "Selective deposition: HfCl₄ [hafnium tetrachloride], after each inhibitor, on two surfaces. The first is bare Pt(111), and the second is amorphous SiO₂ with 4.1 OH per nm²"], "method": "Plane-wave PAW DFT, on periodic slabs. Learned potentials quenched any glass and proposed the poses and paths, and r²SCAN+rVV10 refined the lowest, so it gives the structures, bond lengths and charges. The other functionals' energies are single points on those structures, with hybrids only where the slab has a gap. A lower pose or path may exist, and only a few sorts of first reaction were searched. On a layer those were up to three sorts at what is left of the surface, and one attack on the inhibitor.", "known_errors": "Such calculations failed our test of whether they predict a measured selectivity. A kinetic rule, which we fixed beforehand, turned their energies into a call of growth on one surface, on the other, or with no selectivity. It was right for 22 of 50 published cases (44%), where always saying “no selectivity” is right for 25. Of the 25 selective cases it got 6 and had 3 backwards, and it called 9 of the other 25 selective. Where all the functionals agreed it was right for 19 of 38. On 24 further cases it got 11, as does that same guess. This tests the slabs, the energies and that rule together, and says nothing of any one energy's accuracy. The simpler comparisons of rates that are given here weren't tested themselves, and neither they nor the methods' agreement should be read as a forecast of whether or where a film grows. Each surface is one small, ideal patch, which is taken to stay as it is. A rate is that of the most reactive site that was found, however scarce, so a face with few such sites can seem as reactive as one with many. Steps, grain boundaries, dirt, later reactions, the precursor's decomposition in the gas and the growth of nuclei are left out, so a ratio of first steps' rates isn't a film's selectivity. This method's transition states missed our check against measurements: r²SCAN+rVV10 put 18 of 19, mostly of small molecules on silicon and metals, lower against the gas than experiments do, and was off by 0.38 eV on average (76% of their mean size, or 3.7 decades in a rate at 250 °C), and rev-vdW-DF2 by 0.30 eV (59%). A second check judged r²SCAN+rVV10's mean errors by pass marks that we fixed beforehand. Its measurements are mostly of small molecules, and its desorptions mostly of weakly bound ones, near 200 K. The 55 free-energy barriers to desorption from metals were 22% off, mostly too high, which passes, but is no better than guessing one value for all (rev-vdW-DF2 was 30% off, mostly too low, and misses). Without Au and Ag r²SCAN+rVV10's error is 32%, which would miss. The 31 on bare oxides and graphite were 18% off, which passes (rev-vdW-DF2 was 29% off, and misses). The 20 prefactors of desorption were 1.5 decades off, mostly too high, which only just passes, but is no better than guessing one value for all. The 16 free-energy barriers to a first reaction on metals were 26% off, mostly too low, which misses (rev-vdW-DF2 was 26% off, mostly too low, and misses). The 14 free-energy barriers to a layer's decomposition on metals were 51% off, mostly too high, which misses, and is no better than guessing one value for all (rev-vdW-DF2 was 50% off, and misses). The worst was four times too high, in a perfect layer that left its fragments no free site, and 3 more layers gave no value. The 10 chances that a precursor reacts at a collision were 4.2 decades off, too high in 8, which misses, and is no better than guessing one value for all (rev-vdW-DF2 was 4.0 decades off, too high in 8, and misses). About half of those references are our estimates from the dose that saturates a face, whereas the calculation is for its best site. The 12 chances that H₂ or CH₄ reacts at a collision with a metal were 1.6 decades off, too high in 12, which passes (rev-vdW-DF2 was 1.0 decades off, too high in 10, and passes). The 43 full layers' densities were 27% off, which misses. On metals the outcome was right for 42 of 43 molecules that react on heating, and 18 of 27 that leave whole, which misses. Another 5 of its slowest cases hadn't ended. No rate was checked for a precursor of Mo, Ru or Hf, on a native oxide, or for any precursor on a layer. The SiO₂ slab isn't in its lowest form. The values here count from the slab as it was prepared, unless they say otherwise.", "definitions": "Energies are electronic ones, in eV, with no zero-point term. A binding energy, a top and a reaction energy count from the surface and the molecule apart, and are negative where they lie lower. A reaction's top is its highest saddle, or what stands in for one, and its products may lie higher still. Its barrier is that top above the whole molecule's bound state, as it's given. No barrier was searched between that state and the gas or a path's start, so the desorption barrier is taken as the binding's size. A reaction's values are those of the site where its path was followed, and its product may lie lower at another. A table of the fastest reaction's rates takes each method's own fastest at each temperature. But on a layer each reaction's way in from the gas was followed too, and gives the top where it's the harder step. A layer's loss counts from the intact layer, with any co-reactant apart. It's that of one of the better-held molecules, so a weaker one may go sooner, and the last ones later. A method that has no value for it is given r²SCAN+rVV10's in the fates. Those and the uptakes are a freshly dosed layer's, before any co-reactant. A star marks what is bound to the surface, and ·H a molecule or ligand that has taken up a hydrogen.", "rates": {"about": "Rates are by transition-state theory, from each named method's energies on r²SCAN+rVV10's structures, with a value for each temperature. The spread is the range of the methods' logarithms. rev-vdW-DF2 and optB88-vdW are close kin, so their agreement shows little. Gases are ideal, with their translation, rigid rotation, symmetry number and spin. Calculated vibrations are r²SCAN+rVV10's harmonic ones, of the whole molecule and of the surface's light atoms that it engages. A small imaginary one counts as real, and any under 50 cm⁻¹ is raised to that. Estimated vibrations come from a rule of ours, which turns a gas's rigid motions into soft vibrations and is fitted to calculated ones, so their prefactors are only typical ones. On 919 calculated states, most of them outside that fit, it misses the free energy's thermal part by 12% on average (about 13-fold in a rate at 280 °C), and by far more with bulky ligands, so it's shifted to match a like calculated state where there is one. Every site is taken to cover 0.2 nm², to match the calculated one, to ignore its neighbours and to trap each molecule that strikes it while it's empty. Desorption follows from that by detailed balance. “At once” marks a constant over kT/h, about 10¹³ s⁻¹, where this theory fails and no spread is given. A reaction's rate is how fast an unreacted site is converted for good, if that were its only reaction. A product can fall back until its by-product leaves, or until a further step uses it up, which is assumed to take a second. Only the time that a site spends unreacted is counted, so a rate can exceed that step's. A layer's group that leaves as a molecule counts as lost only once it's in the gas. An H atom that splits off an arriving molecule on a metal is assumed not to return. The rate includes the wait for a molecule, so it can't exceed the collisions, and methods that all reach that limit may still differ on the barrier. Tunnelling, other conformers and a weakly bound molecule's free gliding are left out, so the spread isn't the whole error. These are single steps on an ideal face, and not rates of growth.", "celsius": [150, 250, 350], "pressures_Pa": {"precursor": 10, "inhibitor": 100, "co-reactant": 100}}, "surfaces": {"Pt(111)": {"is": "bare Pt(111)", "work_function_eV": {"r²SCAN+rVV10": 5.82}}, "SiO₂": {"is": "amorphous SiO₂ with 4.1 OH per nm²", "note": "This is one patch of 1.5 nm² of one glass, whose sites differ from each other and from other patches'. It has strained small rings, and hollows about 5 Å deep.", "slab's_band_edges_from_the_vacuum_eV": {"r²SCAN+rVV10": {"highest_filled": -8.15, "lowest_empty": -1.93}, "HSE06-D3(BJ)": {"highest_filled": -9.09, "lowest_empty": -1.75}}}}, "precursor_on_the_clean_surfaces": {"Pt(111)": {"cell": "1.07 nm², 64 atoms before the gas, 3×3 k-points and 570 eV", "doubts": ["Some of these results are doubtful; see the notes after them."], "whole_molecule": {"held_by": "4 bonds between its Hf and the face's Pt and 3 bonds between its Cl and the face's Pt", "shortest_distances_Å": {"its Hf to the face's Pt": 2.53, "its Cl to the face's Pt": 2.42}, "its_most_stretched_bond": "Hf–Cl, by 9%", "bader_charge_of_the_bound_molecule_e": 0.16, "binding_energy_eV": {"r²SCAN+rVV10": -2.01, "rev-vdW-DF2": -1.49, "optB88-vdW": -1.52, "spread": "0.52 eV (26%)"}, "vibrations": "calculated", "desorption": {"log10_prefactor_per_second_at_250_C": 17.1, "log10_rate_constant_per_second": {"r²SCAN+rVV10": [-5.6, -1.2, 1.7], "rev-vdW-DF2": [0.6, 3.7, 5.9], "optB88-vdW": [0.3, 3.5, 5.7], "spread": [6.2, 4.9, 4.2]}}}, "fastest_reaction_by_r²SCAN+rVV10_at_250_C": {"equation": "HfCl₄ → HfCl₃* + Cl*", "doubts": ["Some of these results are doubtful; see the notes after them."], "sort": "scission of its Hf–Cl bond", "lengths_at_its_top_Å": {"Hf–Cl, parting": 3.19}, "bader_charge_of_the_gas's_atoms_at_its_end_e": 0.2, "barrier_eV": {"r²SCAN+rVV10": 0.32, "rev-vdW-DF2": 0.29, "optB88-vdW": 0.29, "spread": "0.03 eV (9%)"}, "top_eV": {"r²SCAN+rVV10": -1.68, "rev-vdW-DF2": -1.2, "optB88-vdW": -1.23, "spread": "0.48 eV (29%)"}, "reaction_energy_eV": {"r²SCAN+rVV10": -1.99, "rev-vdW-DF2": -1.45, "optB88-vdW": -1.47, "spread": "0.54 eV (27%)"}, "vibrations": "calculated", "log10_prefactor_per_second_at_250_C": 13.0, "notes_on_the_results": {"doubts": ["By r²SCAN+rVV10 at 250 °C its product mostly falls back, so its rate rests on the assumed further step, and would be higher if that is quicker, as when its parts move apart on the metal or one of them desorbs."]}}, "log10_rate_of_the_fastest_reaction_per_site_per_second": {"r²SCAN+rVV10": [0.8, 0.8, 0.8], "rev-vdW-DF2": [0.4, 0.4, -1.2], "optB88-vdW": [0.3, 0.4, -1.1], "spread": [0.5, 0.4, 2.0]}, "notes_on_the_results": {"doubts": ["The program warned of the electronic state or energy of the bound molecule (unconfirmed nonmagnetic state)."]}}, "SiO₂": {"cell": "1.45 nm², 101 atoms before the gas, 1×1 k-points and 540 eV", "whole_molecule": {"held_by": "2 bonds between its Hf and the face's O and 2 hydrogen bonds between its Cl and the face's H", "shortest_distances_Å": {"its Hf to the face's O": 2.32, "its Cl to the face's H": 2.36}, "its_most_stretched_bond": "Hf–Cl, by 6%", "bader_charge_of_the_bound_molecule_e": -0.04, "binding_energy_eV": {"r²SCAN+rVV10": -1.32, "rev-vdW-DF2": -1.03, "optB88-vdW": -1.28, "HSE06-D3(BJ)": -1.36, "ωB97M-V": -1.44, "spread": "0.41 eV (31%)"}, "vibrations": "calculated", "desorption": {"log10_prefactor_per_second_at_250_C": 17.4, "log10_rate_constant_per_second": {"r²SCAN+rVV10": [3.0, 5.7, 7.6], "rev-vdW-DF2": [6.4, 8.5, 9.9], "optB88-vdW": [3.5, 6.2, 8.0], "HSE06-D3(BJ)": [2.5, 5.4, 7.3], "ωB97M-V": [1.6, 4.6, 6.7], "spread": [4.8, 3.9, 3.2]}}}, "fastest_reaction_by_r²SCAN+rVV10_at_250_C": {"equation": "O–H* + HfCl₄ → O–HfCl₃* + HCl", "sort": "exchange of its Cl with the face's O–H", "lengths_at_its_top_Å": {"O–H, parting": 1.39, "H–Cl, forming": 1.43, "Hf–O, forming": 2.1}, "barrier_eV": {"r²SCAN+rVV10": 0.59, "rev-vdW-DF2": 0.57, "optB88-vdW": 0.59, "HSE06-D3(BJ)": 0.63, "ωB97M-V": 0.72, "spread": "0.15 eV (25%)"}, "top_eV": {"r²SCAN+rVV10": -0.73, "rev-vdW-DF2": -0.47, "optB88-vdW": -0.69, "HSE06-D3(BJ)": -0.73, "ωB97M-V": -0.72, "spread": "0.26 eV (36%)"}, "reaction_energy_with_the_by_product_in_the_gas_eV": {"r²SCAN+rVV10": -0.56, "rev-vdW-DF2": -0.43, "optB88-vdW": -0.59, "HSE06-D3(BJ)": -0.66, "ωB97M-V": -0.67, "spread": "0.24 eV (43%)"}, "desorption_barrier_of_the_by_product_eV": {"r²SCAN+rVV10": 0.5, "rev-vdW-DF2": 0.4, "optB88-vdW": 0.49, "HSE06-D3(BJ)": 0.43, "ωB97M-V": 0.49, "spread": "0.10 eV (20%)"}, "vibrations": "calculated", "log10_prefactor_per_second_at_250_C": 12.5}, "log10_rate_of_the_fastest_reaction_per_site_per_second": {"r²SCAN+rVV10": [4.2, 4.1, 4.0], "rev-vdW-DF2": [4.1, 3.7, 3.1], "optB88-vdW": [4.2, 4.1, 4.0], "HSE06-D3(BJ)": [4.2, 4.1, 4.0], "ωB97M-V": [4.1, 4.1, 4.0], "spread": [0.1, 0.4, 0.9]}}}, "inhibitor_on_the_clean_surfaces": {"Pt(111)": {"cell": "1.07 nm², 64 atoms before the gas, 3×3 k-points and 570 eV", "doubts": ["Some of these results are doubtful; see the notes after them."], "whole_molecule": {"held_by": "1 bond between its O and the face's Pt and 1 bond between its C and the face's Pt", "shortest_distances_Å": {"its O to the face's Pt": 2.03, "its C to the face's Pt": 2.16}, "its_most_stretched_bond": "C–O, by 11%", "bader_charge_of_the_bound_molecule_e": -0.2, "binding_energy_eV": {"r²SCAN+rVV10": -0.95, "rev-vdW-DF2": -0.64, "optB88-vdW": -0.68, "spread": "0.31 eV (33%)"}, "vibrations": "calculated", "desorption": {"log10_prefactor_per_second_at_250_C": 18.3, "log10_rate_constant_per_second": {"r²SCAN+rVV10": [7.5, 9.6, 11.0], "rev-vdW-DF2": [11.2, 12.6, "at once"], "optB88-vdW": [10.7, 12.2, "at once"], "spread": [3.7, 3.0, null]}}}, "fastest_reaction_by_r²SCAN+rVV10_at_250_C": {"equation": "butanal → C₄H₇O* + H*, by C–H scission", "sort": "scission of one of its C–H bonds", "lengths_at_its_top_Å": {"C–H, parting": 1.19}, "bader_charge_of_the_gas's_atoms_at_its_end_e": 0.0, "barrier_eV": {"r²SCAN+rVV10": 0.12, "rev-vdW-DF2": 0.11, "optB88-vdW": 0.15, "spread": "0.04 eV (33%)"}, "top_eV": {"r²SCAN+rVV10": -0.83, "rev-vdW-DF2": -0.53, "optB88-vdW": -0.54, "spread": "0.30 eV (36%)"}, "vibrations": "calculated", "log10_prefactor_per_second_at_250_C": 12.5}, "notes_on_the_results": {"doubts": ["The program warned of the electronic state or energy of the bound molecule (unconfirmed nonmagnetic state)."]}}, "SiO₂": {"cell": "1.45 nm², 101 atoms before the gas, 1×1 k-points and 540 eV", "whole_molecule": {"held_by": "2 hydrogen bonds between its O and the face's H", "shortest_distances_Å": {"its O to the face's H": 1.8}, "bader_charge_of_the_bound_molecule_e": 0.05, "binding_energy_eV": {"r²SCAN+rVV10": -1.19, "rev-vdW-DF2": -1.14, "optB88-vdW": -1.36, "HSE06-D3(BJ)": -1.23, "ωB97M-V": -1.19, "spread": "0.22 eV (18%)"}, "vibrations": "calculated", "desorption": {"log10_prefactor_per_second_at_250_C": 18.0, "log10_rate_constant_per_second": {"r²SCAN+rVV10": [5.1, 7.6, 9.2], "rev-vdW-DF2": [5.7, 8.1, 9.6], "optB88-vdW": [3.0, 5.9, 7.8], "HSE06-D3(BJ)": [4.6, 7.2, 8.9], "ωB97M-V": [5.1, 7.6, 9.2], "spread": [2.7, 2.2, 1.8]}}}, "fastest_reaction_by_r²SCAN+rVV10_at_250_C": {"equation": "O–H* + butanal → O–(butanal·H)*", "doubts": ["Some of these results are doubtful; see the notes after them."], "sort": "addition of the face's O–H across its C=O bond", "lengths_at_its_top_Å": {"O–H, parting": 1.63, "H–O, forming": 1.02, "C–O, forming": 2.07}, "bader_charge_of_the_gas's_atoms_at_its_end_e": -0.03, "barrier_eV": {"r²SCAN+rVV10": 1.19, "rev-vdW-DF2": 1.15, "optB88-vdW": 1.25, "HSE06-D3(BJ)": 1.35, "ωB97M-V": 1.41, "spread": "0.26 eV (22%)"}, "top_eV": {"r²SCAN+rVV10": 0.0, "rev-vdW-DF2": 0.01, "optB88-vdW": -0.12, "HSE06-D3(BJ)": 0.12, "ωB97M-V": 0.22, "spread": "0.34 eV"}, "vibrations": "calculated", "log10_prefactor_per_second_at_250_C": 12.4, "notes_on_the_results": {"doubts": ["By r²SCAN+rVV10 at 250 °C its product mostly falls back, so its rate rests on the assumed further step, and would be higher if that is quicker."]}}, "other_reactions": [{"equation": "butanal → C₄H₈O*, with new covalent bonds", "r²SCAN+rVV10": {"top_eV": 0.66}}]}}, "inhibitor_layers": {"Pt(111)": {"form": "a layer of C₄H₇O from butanal, held by C–Pt and O–Pt bonds (butanal → C₄H₇O* + ½ H₂)", "molecules_in_the_cell": 9, "molecules_per_nm2": 5.4, "height_Å": 6.3, "bonds_to_the_face": {"C–Pt": {"for_each_molecule": 1.0, "mean_Å": 1.96}, "O–Pt": {"for_each_molecule": 0.4, "mean_Å": 2.26}}, "share_of_the_face_hidden_from_above": 0.99, "widest_opening_from_above_Å": 0.4, "widest_opening_with_one_missing_Å": 3.1, "energy_of_adding_the_first_eV": {"r²SCAN+rVV10": -1.48, "rev-vdW-DF2": -1.18, "optB88-vdW": -1.22, "spread": "0.30 eV (20%)"}, "loss_by_heat": {"equation": "C₄H₇O* → C₄H₆O + H*", "doubts": ["Some of these results are doubtful; see the notes after them."], "top_eV": {"r²SCAN+rVV10": 1.03, "rev-vdW-DF2": 1.04, "optB88-vdW": 1.14, "spread": "0.11 eV (11%)"}, "note": "In r²SCAN+rVV10 its top is crossed far faster than this, and the rate is set by the escape of what leaves.", "reaction_energy_with_the_by_product_adsorbed_eV": {"r²SCAN+rVV10": 0.29, "rev-vdW-DF2": 0.38, "optB88-vdW": 0.47, "spread": "0.18 eV (62%)"}, "reaction_energy_with_the_by_product_in_the_gas_eV": {"r²SCAN+rVV10": 2.21, "rev-vdW-DF2": 1.92, "optB88-vdW": 2.08, "spread": "0.29 eV (13%)"}, "vibrations": "calculated", "log10_rate_per_molecule_per_second": {"r²SCAN+rVV10": [-4.7, -0.2, 2.8], "rev-vdW-DF2": [-1.2, 2.6, 5.0], "optB88-vdW": [-3.2, 1.1, 3.8], "spread": [3.5, 2.8, 2.2]}, "notes_on_the_results": {"doubts": ["The layer is crowded, in that its weakest molecule gains 0.7 eV less than a lone one in r²SCAN+rVV10. Any one molecule's loss can relieve that, so a fast loss may only thin the layer."]}}, "loss_by_H₂O": {"equation": "C₄H₇O* + H₂O → butanal + OH*", "doubts": ["Some of these results are doubtful; see the notes after them."], "top_eV": {"r²SCAN+rVV10": 1.52, "rev-vdW-DF2": 1.62, "optB88-vdW": 1.61, "spread": "0.10 eV (7%)"}, "reaction_energy_with_the_by_product_in_the_gas_eV": {"r²SCAN+rVV10": 2.15, "rev-vdW-DF2": 1.99, "optB88-vdW": 2.13, "spread": "0.16 eV (7%)"}, "vibrations": "calculated", "notes_on_the_results": {"doubts": ["A stretch of its way has no located saddle, and a higher one may lie there.", "The layer is crowded, in that its weakest molecule gains 0.7 eV less than a lone one in r²SCAN+rVV10. Any one molecule's loss can relieve that, so a fast loss may only thin the layer."]}}}, "SiO₂": {"no_layer": "No layer was built, since by r²SCAN+rVV10 the whole molecule leaves within a second even at 100 °C, and no reaction that was found would leave a lasting product within an hour at 1 kPa and up to 400 °C."}}, "precursor_on_a_full_layer": {"Pt(111)": {"note": "These take the layer as given, though r²SCAN+rVV10 doesn't show it to stay at 350 °C.", "cell": "1.67 nm², with 208 atoms in the slab and its layer, 2×2 k-points and a cutoff of 570 eV", "whole_molecule": {"held_by": "no bond or hydrogen bond, going by distances", "shortest_distances_Å": {"its Hf to an inhibitor's H": 2.98}, "height_of_its_Hf_above_the_undisturbed_layer's_highest_heavy_atom_Å": 3.0, "bader_charge_of_the_bound_molecule_e": 0.01, "binding_energy_eV": {"r²SCAN+rVV10": -0.4, "rev-vdW-DF2": -0.33, "optB88-vdW": -0.5, "spread": "0.17 eV (42%)"}, "vibrations": "estimated", "desorption": {"log10_rate_constant_per_second": {"r²SCAN+rVV10": ["at once", "at once", "at once"], "rev-vdW-DF2": ["at once", "at once", "at once"], "optB88-vdW": [11.8, 12.7, "at once"]}}}, "reactions": "The products of scission of its Hf–Cl bond didn't keep their bonds as DFT relaxed them. The products of an attack at the O that anchors the inhibitor, with a ligand going to the face's Pt didn't keep their bonds as DFT relaxed them.", "notes_on_the_results": {"doubts": ["The search met a form of the layer that lies 0.19 eV below the one that it was given, and its energies count from that."]}}}, "precursor_on_a_layer_with_one_molecule_missing": {"Pt(111)": {"note": "These take the layer as given, though r²SCAN+rVV10 doesn't show it to stay at 350 °C.", "cell": "1.67 nm², with 196 atoms in the slab and its layer, 2×2 k-points and a cutoff of 570 eV", "whole_molecule": {"held_by": "bonding of its Hf to an inhibitor's O and bonding of its Cl to the face's Pt", "shortest_distances_Å": {"its Cl to the face's Pt": 2.54, "its Hf to an inhibitor's O": 2.11}, "height_of_its_Hf_above_the_undisturbed_layer's_highest_heavy_atom_Å": -1.6, "bader_charge_of_the_bound_molecule_e": 0.02, "binding_energy_eV": {"r²SCAN+rVV10": -1.4, "rev-vdW-DF2": -0.81, "optB88-vdW": -1.03, "spread": "0.59 eV (42%)"}, "vibrations": "estimated", "desorption": {"log10_prefactor_per_second_at_250_C": 17.2, "log10_rate_constant_per_second": {"r²SCAN+rVV10": [1.3, 4.3, 6.4], "rev-vdW-DF2": [8.2, 9.9, 11.1], "optB88-vdW": [5.6, 7.8, 9.3], "spread": [6.9, 5.6, 4.7]}}}, "reactions": "The products of scission of its Hf–Cl bond didn't keep their bonds as DFT relaxed them. The products of an attack at the O that anchors the inhibitor, with a ligand going to the face's Pt didn't keep their bonds as DFT relaxed them.", "notes_on_the_results": {"doubts": ["The search met a form of the layer that lies 0.35 eV below the one that it was given, and its energies count from that."]}}}, "comparison": {"about": "These are calculated steps on ideal slabs, and no forecast of whether or where a film grows, even where the methods agree. A rule that we built on such steps called 22 of 50 published cases of selective deposition rightly (44%), where always saying “no selectivity” gets 25. What follows comes from the same states as the rates above. The precursor's uptake is how often an empty site gains it for at least a second. Where the bound molecule stays that long, every collision is assumed to count, less any that a calculated saddle before that state turns back. Otherwise it's the collisions times the chance of its likeliest reaction that leaves its central atom there. It has a range where a product can fall back or carry that atom off, or where the whole molecule, if it ignored its neighbours, would fill most sites but leaves within a second, as the further step that uses that state up takes a second or no time. Where r²SCAN+rVV10 has a by-product leave within that second, its calculated exit is the further step, and gives no range. By our own criterion the inhibitor stays where a lone molecule takes the layer's form within 100 s at 100 Pa, and then can't return to the gas within a second. A form that loses an H to a metal, or an acidic one to a bare metallic nitride's N or a metal's adsorbed O (whose hop to the metal is assumed), stays instead unless it's over 0.2 eV uphill in free energy, with that H adsorbed or gone as H₂ at 0.1 Pa, and always where we lack the H's energy. The layer is then taken to be complete, unless heat removes one of its molecules, or takes one over the top of a scission on a metal (other than a β hydrogen's), within a second, which may only thin it, and the precursor then has no rate. Nor has it where a form that wouldn't last crosses such a top, or loses one of two fragments other than H, sooner than it returns to the gas. Otherwise, where no form stays the surface is taken to be clean, though a few molecules may still break there, and where only another form does, whose layer wasn't calculated, the precursor has no rate. A layer is full by our own cut-off on what a further molecule gains, and a missing molecule's site is as it was before the inhibitor came. Further bonds, cross-links and reactions of a molecule's leftover ligands are left out, and only a few sorts of loss were searched. A form that has given off a by-product is assumed not to return, though on a hydroxylated oxide it might, by taking a neighbouring OH's proton.", "the_inhibitor's_fate": {"Pt(111)": {"r²SCAN+rVV10": ["stays", "stays", "thins or decomposes"], "rev-vdW-DF2": ["stays", "thins or decomposes", "thins or decomposes"], "optB88-vdW": ["stays", "thins or decomposes", "thins or decomposes"]}, "SiO₂": {"r²SCAN+rVV10": ["reacts too slowly to stay", "reacts too slowly to stay", "reacts too slowly to stay"], "rev-vdW-DF2": ["reacts too slowly to stay", "reacts too slowly to stay", "reacts too slowly to stay"], "optB88-vdW": ["reacts too slowly to stay", "reacts too slowly to stay", "reacts too slowly to stay"], "HSE06-D3(BJ)": ["reacts too slowly to stay", "reacts too slowly to stay", "reacts too slowly to stay"], "ωB97M-V": ["reacts too slowly to stay", "reacts too slowly to stay", "reacts too slowly to stay"]}}, "log10_of_the_precursor's_uptake_on_Pt(111)_over_that_on_SiO₂": {"without the inhibitor": {"r²SCAN+rVV10": [0.0, 0.0, -0.9], "rev-vdW-DF2": [-0.3, "-2.8 to 0.4", "-4.3 to 1.0"], "optB88-vdW": [-0.3, "-3.1 to 0.0", "-5.1 to 0.1"], "spread": [0.3, 3.1, 4.2]}}, "at_250_C": {"the inhibitor": "By r²SCAN+rVV10, on Pt(111) the inhibitor stays, and on SiO₂ it reacts too slowly to stay. On Pt(111) the layer's form lasts only if the H that it loses is carried off. On Pt(111) heat removes a better-held molecule of the layer in about 10^0 s (C₄H₇O* → C₄H₆O + H*, +2.2 eV), which may only thin it, as it's crowded. What that leaves can differ from the calculated gap. By rev-vdW-DF2 and optB88-vdW, on Pt(111) it thins or decomposes.", "without the inhibitor": "By r²SCAN+rVV10, on Pt(111) the precursor binds by 2.0 eV and stays, and is assumed to be taken up at every collision, which is an upper limit, as any barrier on its way in is left out. On SiO₂ the precursor is taken up by reacting (O–H* + HfCl₄ → O–HfCl₃* + HCl), at about 10^4 s⁻¹. Its calculated uptake is within tenfold on the two by r²SCAN+rVV10, but left undecided between the two by rev-vdW-DF2 and optB88-vdW. It's over 1 s⁻¹ on both by all 3 methods."}}}